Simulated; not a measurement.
{"formula": "Ba4Mg3Au2", "space_group": "C2/m", "property": "electric field gradients and quadrupole couplings", "method": {"name": "r²SCAN", "program": "dft", "known_error": "In our tests on 74 crystals, 83 quadrupole couplings of various elements lay typically 10% from the measured ones, and within 25% four times in five, though small ones can be far off."}, "notes": ["The gradients are for atoms at rest. Vzz is the tensor's principal value of largest size. A coupling is the size of eQVzz/h, for the isotope's tabulated quadrupole moment Q (Stone, IAEA, INDC(NDS)-0833, 2021). A site's number counts its element's sites in the structure's order. The gradients are calculated with harder PAW data than usual, which can change the gradients at elements other than Au by about a tenth.", "Spin–orbit coupling is left out, which can move the gradients at and beside Au. In our tests it moved some heavy elements' by next to nothing, and Bi's in Bi₂Se₃ by over half."], "caution": "Some of these results are doubtful; see the notes after them.", "structure": {"cell": {"a": 18.507, "b": 4.431, "c": 8.451, "beta": 110.38}, "sites": [["Ba", "4i", 0.2296, 0, 0.1915], ["Ba", "4i", 0.4213, 0, 0.6289], ["Mg", "2a", 0, 0, 0], ["Mg", "4i", 0.0927, 0, 0.7519], ["Au", "4i", 0.4041, 0, 0.0444]], "relaxed_in": "r²SCAN", "starting_structure": "a calculated one from the Alexandria database"}, "values": {"sites": {"Ba1": {"Vzz_1e21_V_per_m2": 6.98, "asymmetry": 0.75, "isotope": "137Ba", "quadrupole_coupling_size_MHz": 39.8, "highest_NQR_line_MHz": 21.7}, "Ba2": {"Vzz_1e21_V_per_m2": -5.56, "asymmetry": 0.58, "isotope": "137Ba", "quadrupole_coupling_size_MHz": 31.7, "highest_NQR_line_MHz": 16.7}, "Mg1": {"Vzz_1e21_V_per_m2": 1.34, "asymmetry": 0.37, "isotope": "25Mg", "quadrupole_coupling_size_MHz": 6.46, "highest_NQR_line_MHz": 1.89}, "Mg2": {"Vzz_1e21_V_per_m2": 0.82, "asymmetry": 0.09, "isotope": "25Mg", "quadrupole_coupling_size_MHz": 3.93, "highest_NQR_line_MHz": 1.18}}}, "ground_state": {"method": "r²SCAN", "program": "dft", "energy_above_hull_meV_per_atom": 53, "magnetic_order": "none"}, "notes_on_the_results": {"notes": ["By Löwdin's projections, Au's d orbitals hold 9.76 electrons, and dxy + dx²−y² − (dxz + dyz)/2 − dz² is +0.01, with z along the axis of Vzz. These counts move charge from anions to cations, so they compare only between sites with like neighbours, and to about 0.03 electron. A positive imbalance makes Vzz more positive, but uneven p orbitals, which aren't counted, often outweigh it.", "At Ba1, Ba2, Mg1 and Mg2, a coarser mesh of k-points may change the gradient by up to a quarter, or by 0.04 × 10²¹ V/m² where it is small."]}, "run_times": {"this_property": ["r²SCAN single point with electric field gradients, 2 runs (9 atoms, 800 eV cutoff): 62 s (648 k-points) and 98 s (1,280 k-points) on 16 vCPUs (AMD EPYC).", "r²SCAN single point (9 atoms, 288 k-points): 14 s on 16 vCPUs (AMD EPYC).", "Together these used 46 vCPU-minutes."]}}